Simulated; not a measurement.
{"formula": "Ag2CuBr6", "space_group": "P2_1/c", "property": "Bader charges", "method": {"name": "r²SCAN+U+rVV10 (U = 3 eV on Cu), with Bader's analysis of the density", "program": "our DFT code", "known_error": "In our tests on over 100 crystals, our DFT code's and VASP's mean charges of an element differed by 0.01 e in the median, and by about 0.3 e at most, in perchlorates, where our DFT code's match a calculation with all the electrons."}, "notes": ["A Bader charge is not an oxidation state: in a salt it's usually smaller, and in an alloy it also counts how the atoms share the space.", "Our own script averages the atoms' charges, and gives any maximum of the density on a bond between two like atoms of a non-metal or metalloid to those atoms.", "Electrons between the atoms, as in an electride, count as an atom's unless the density has a maximum there.", "The remaining notes are on the crystal's structure and ground state.", "r²SCAN+U+rVV10 can choose the wrong magnetic order, or give one to a crystal that really has none."], "caution": "The crystal's structure or ground state is in some doubt; see the notes after the results.", "values": {"mean_charges_e": {"Ag": 0.65, "Cu": 0.8, "Br": -0.35}, "mean_basin_volumes_Å3": {"Ag": 19.4, "Cu": 12.3, "Br": 31.3}}, "structure": {"cell": {"a": 6.433, "b": 6.856, "c": 11.958, "beta": 114.89}, "sites": [["Ag", "4e", 0.3353, 0.1376, 0.834], ["Cu", "2a", 0, 0, 0], ["Br", "4e", 0.099, 0.1939, 0.4344], ["Br", "4e", 0.2249, 0.678, 0.4163], ["Br", "4e", 0.4184, 0.0348, 0.2596]], "relaxed_in": "r²SCAN+U+rVV10 (U = 3 eV on Cu)", "starting_structure": "a calculated one from the Alexandria database"}, "ground_state": {"method": "r²SCAN+U+rVV10", "program": "our DFT code", "energy_above_hull_meV_per_atom": 19, "magnetic_order": "antiferromagnetic"}, "notes_on_the_results": {"notes": ["The remaining notes are on the crystal's structure and ground state.", "The crystal's strongest bonds, judged by their lengths, formed layers before its relaxation, and now form a three-dimensional network.", "The crystal comes out as a metal with its U, which suits insulators: a U favours moments, and an order of charges or orbitals that would open a gap can be missed."]}, "run_times": {"this_property": ["Our DFT code, r²SCAN+U+rVV10 single point with Bader charges (36 atoms, 40 k-points, spin-polarised): 6.0 min on 16 vCPUs (Intel Xeon)."]}}